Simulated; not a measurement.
{"material": "amorphous Si₀.₆Er₀.₄O₁.₈ on monolayer MoS₂", "family": "amorphous insulators on monolayer channels", "design": {"channel": "MoS2", "host": "Si", "guest": "Er", "share": 0.4, "nitrogen": 0}, "what": "band alignment of amorphous Si₀.₆Er₀.₄O₁.₈ and monolayer MoS₂, as the mean of 16 stacks", "method": "A stack is periodic, with one perfect trigonal prismatic sheet of 12 formula units between the two faces of a film of the insulator. The film was melted and quenched alone by the learned potential PET-MAD, with every mass set to 25 u, and four hydrogens on each face, which extra anions balance (two H₂O in an oxide). Restraints kept it within 21 Å, the anions apart, and each hydrogen on an anion near its face. That potential, with D3's dispersion, laid the sheet on the film and set the stack's height. Then r²SCAN+rVV10 relaxed its atoms for up to about eight steps at Γ, and r²SCAN at one other k-point lined up the sheet and the film's middle by the potentials at their atoms. The insulator's edges are medians over 6 cells of the glass alone, which PET-MAD quenched and r²SCAN relaxed. They are from PBE0 with 1/ε∞ of exact exchange, in one snapshot of PET-MAD's zero-point and 300 K vibrations. The sheet is cut from the 2H crystal, as r²SCAN+rVV10 relaxes that. Its edges are the free sheet's in HSE06, each moved as spin–orbit coupling moves r²SCAN's. The code is our DFT code, but for the crystal, the spin–orbit shifts and the glass's ε∞, which are VASP's. The optical permittivity is from r²SCAN in VASP.", "check_against_measurements": {"summary": "This method failed its check, against 20 barriers for holes by photoemission on MoS₂ and WS₂ of one or more layers. A change of insulator was 1.31 eV off (root mean square), where 0.5 was allowed and predicting no change gives 1.28. The values were 1.0 eV off, and the worst, one each of TiO₂ and ZnO, 2.5 eV. Three changes of channel on silica were 0.95 eV off, against 0.57. Six conduction edges by internal photoemission were from 0.4 eV too low to 1.4 eV too high. These figures are from before hydrogen was tethered to the anions in the melt. The channel's gap, which the barrier for electrons subtracts, is unchecked, as are the density, the permittivity and the bonds.", "properties": {}}, "known_limit": "Where our DFT code holds a lanthanide's 4f shell in the core, it uses pslibrary's PAW files with an added f projector. That projector was set by agreement with VASP, so a repeat in VASP isn't wholly independent.", "caveats": ["The barriers rest on the dipoles of the film's faces, which the potential and the assumed amount of hydrogen set, and the standard errors leave that out. The potential feels no long-range field, and nothing keeps a film unpolarised. So a stack's barriers are for the film's middle, between faces whose own can differ by 2 eV. An insulator that is grown on a sheet may meet it quite differently, and its screening of the sheet's gap isn't included.", "A stack has a gap if r²SCAN gives it over 0.3 eV at its one k-point. The others are averaged in, and the mean is unsound if they are the majority.", "The learned potential treated Er as Y. DFT has Er with its 4f shell in the core, so the edges leave out any 4f levels.", "By our own rule, a cell is partly crystallised if its cations' strongest Bragg peak is over half a perfect crystal's. Glassy ones have 0.15 to 0.4 of it, and some lie between.", "The hybrid's gaps of these glasses can miss those of real films by about 2 eV either way. Silica's is 9.9 eV against a measured 8.9 (Afanas'ev and Stesmans, 2000).", "The quick quench leaves defects in some films, such as molecules of water, or silicon with under four anions."], "against_photoemission": "This very pair wasn't compared. In the check's SiO₂ on monolayer MoS₂, the insulator's conduction edge over the channel's valence edge is 1.41 eV above one group's measured value. In the check's SiO₂ on multilayer MoS₂, the insulator's conduction edge over the channel's valence edge is 0.97 eV above one group's measured value. This design may miss by another amount.", "percent_of_stacks_with_a_gap": 100.0, "channel_gap_ev": 2.088, "values": {"electron_barrier_ev": 2.785, "hole_barrier_ev": 2.605, "insulator_gap_ev": 7.479, "density_g_cm3": 4.828, "optical_permittivity": 2.754}, "standard_errors_of_sampling": {"electron_barrier_ev": 0.121, "hole_barrier_ev": 0.129, "insulator_gap_ev": 0.056, "density_g_cm3": 0.065, "optical_permittivity": 0.019}, "standard_deviation_between_stacks_ev": 0.473, "with_the_glass_edges_from": {"r2scan": {"electron_barrier_ev": 1.823, "hole_barrier_ev": 0.926}, "hse06": {"electron_barrier_ev": 2.134, "hole_barrier_ev": 1.692}, "dielectric_dependent_pbe0_at_rest": {"electron_barrier_ev": 2.843, "hole_barrier_ev": 2.821}}, "partly_crystallised_but_counted_with_the_rest": {"stacks": "0 of 16", "cells_of_the_glass": "0 of 6"}, "estimate_for_four_sheets": {"how": "No such stack was calculated. Four free sheets' edges are placed by the potentials at their outermost sheet's atoms, in the monolayer's line-up. They are from a 6×6 k-mesh, which can widen the gap by about 0.1 eV.", "electron_barrier_ev": 2.793, "hole_barrier_ev": 3.145, "channel_gap_ev": 1.541}, "definitions": "The barrier for holes is the channel's valence edge less the insulator's, and that for electrons is the insulator's conduction edge less the channel's. By our own rule, the glass's valence edge passes over one filled level for every 20 anions, which in oxides usually puts it 0.2 to 0.7 eV under the highest, and with nitrogen can put it further. Its conduction edge passes over up to as many empty levels that are spread over fewer than ten atoms.", "run_times": ["r²SCAN and HSE06 on the channel in our DFT code, 2 runs (3 to 12 atoms): 8 to 30 s each on 16 vCPUs (AMD EPYC, Intel Xeon).", "melt, quench and vibrations of the glass with PET-MAD, 6 runs (112 atoms): 2,034 to 2,403 s each on 4 vCPUs (AMD EPYC).", "r²SCAN relaxation of the glass in our DFT code, 6 runs (112 atoms): 150 to 847 s each on 16 vCPUs (AMD EPYC, Intel Xeon).", "levels of the glass in our DFT code, once with HSE06 and twice with dielectric-dependent PBE0, 6 runs (112 atoms): 226 to 433 s each on 16 vCPUs (AMD EPYC).", "melt and quench of the film with PET-MAD, 16 runs (138 atoms): 1,962 to 2,757 s each on 4 vCPUs (AMD EPYC).", "relaxation of the sheet on the film with PET-MAD and D3, 16 runs (174 atoms): 314 to 803 s each on 4 vCPUs (AMD EPYC, Intel Xeon).", "r²SCAN+rVV10 relaxation of the stack in our DFT code, 16 runs (174 atoms): 73 to 427 s each on 16 vCPUs (AMD EPYC, Intel Xeon)."]}